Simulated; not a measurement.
{"formula": "Pd9Pt2Au", "space_group": "P4/mmm", "property": "magnetocrystalline anisotropy and orbital moments", "method": {"name": "r²SCAN with spin–orbit coupling, in the projected form, by second variation, summed by tetrahedra, without the spins' canting", "program": "dft", "known_error": "On 20 ferromagnetic metals in our tests, given their measured structures and orders, it had the measured easy direction for 16 and the anisotropy constant within a factor of two for 10, but another order can reverse its sign. r²SCAN has no unique form for spins that can tilt. On 60 random magnets with small cells, in the DFT code but with smearing, older PAW data and coarser k-meshes, the spin–orbit part in its multicollinear form, which we trust less, differed from the projected form's by a median of 21%, and had the other sign for 6."}, "notes": ["The anisotropy field is 2K/M, the magnetic hardness is √(K/μ₀M²), and the bound on the energy product is for a coercivity as large as that field.", "With so heavy an element, second variation can be a third off a self-consistent result.", "The anisotropy is for 0 K, and includes the dipolar energy. We haven't tested the orbital moments against measurements.", "An element's sites are numbered as they come in the structure.", "The remaining notes are on the crystal's structure and ground state.", "The magnetic orders were compared without spin–orbit coupling, which is strong on Pt, and can change which is lowest."], "caution": "The crystal's structure or ground state is in some doubt; see the notes after the results.", "values": {"anisotropy_constant_MJ_per_m3": 1.53, "anisotropy_energy_meV_per_magnetic_atom": 0.16, "easy_axis": "c", "direction_is_clear_of_the_k_point_error": true, "anisotropy_field_T": 16, "magnetic_hardness_parameter": 5.82, "bound_on_the_energy_product_kJ_per_m3": 11, "spin_magnetisation_T": 0.24, "orbital_moments_μB": {"spins along c": {"Pd1": 0.016, "Pd2": 0.028, "Pd3": -0.002, "Pd4": 0.024, "Pt": 0.171, "Au": 0.028}, "spins along a": {"Pd1": 0.035, "Pd2": 0.009, "Pd3": 0.025, "Pd4": 0.019, "Pt": 0.177, "Au": 0.024}}}, "structure": {"cell": {"a": 3.93, "c": 11.799}, "sites": [["Pd", "1a", 0, 0, 0], ["Pd", "2e", 0, 0.5, 0.5], ["Pd", "2g", 0, 0, 0.3348], ["Pd", "4i", 0, 0.5, 0.1703], ["Pt", "2h", 0.5, 0.5, 0.336], ["Au", "1c", 0.5, 0.5, 0]], "relaxed_in": "r²SCAN", "starting_structure": "a calculated one from the Alexandria database"}, "ground_state": {"method": "r²SCAN", "program": "dft", "energy_above_hull_meV_per_atom": 7, "magnetic_order": "ferromagnetic", "kind_of_order_is_decided_in_this_method": false}, "notes_on_the_results": {"notes": ["Spin–orbit coupling is added to the collinear state by second variation. In r²SCAN the spin moments within atomic spheres are Pd1 0.27, Pd2 0.40, Pd3 0.35, Pd4 0.31, Pt 0.42, Au 0.04 μB. The magnetic atoms are taken to be those of Pd1, Pd2, Pd3, Pd4 and Pt.", "The easy axis is c. Spins at right angles to it, along a, cost 0.159 meV per magnetic atom more, so K = 1.53 MJ/m³, to within about 0.14 from the k-points and how they are summed.", "In meV per magnetic atom, the energy along a less that along c is made of +0.150 from spin–orbit coupling in second variation with smearing, +0.009 from removing the smearing and +0.000 from the dipolar fields between the atoms (without a sample's shape). Half the change in each element's spin–orbit energy is Pd −0.088, Pt +0.190, Au −0.007. That splits what two elements cause together equally between them, and would add up to the first part if second order were exact. Here the shares add up to +0.095, which is far from it, so they are at best a rough guide to which element causes the anisotropy.", "Orbital moments are means over a site's atoms, projected on orthogonalised (Löwdin) atomic orbitals, in second variation, and positive where parallel to the atom's spin.", "The dipolar part is summed over the spin density of the run without spin–orbit coupling. It leaves out each atom's field on itself, taking an atom to be all the points that lie nearest to it.", "In its projected form, r²SCAN sees the spin density only along the direction that is being tested, so a tilt of the spins away from that direction has no exchange field. Symmetry lets the spins cant when they lie along some of these directions. The projected form leaves out the energy of that canting, which can exceed the whole anisotropy, and reverse its sign.", "The finest k-mesh has 5,400 points. The directions' energies are summed on it by tetrahedra, which have no smearing but converge more slowly with the k-mesh. The density, the spin and orbital moments and the elements' shares have a Gaussian smearing of 0.1 eV. The PAW data and the cutoff, of 627 eV, are the defaults of the DFT code.", "The remaining notes are on the crystal's structure and ground state.", "The magnetic order is undecided, since the lowest states are too close to rank with confidence. DFT often gives a metal weak moments that the real one lacks, so this one's may not be real.", "Spin–orbit coupling takes the ground state's largest spin moment from 0.49 to 0.21 μB."]}, "run_times": {"this_property": ["r²SCAN single point (12 atoms, 200 k-points, spin-polarised): 42 s on 4 vCPUs (Intel Xeon).", "NumPy and SciPy, dipolar sum over the spin density: 10 s on 4 vCPUs (Intel Xeon).", "r²SCAN single point with force-theorem magnetic anisotropy, continued from the converged state, 2 runs (12 atoms, 200 k-points, spin-polarised): 5.6 min (1,600-point k-mesh for the non-self-consistent bands) and 12 min (5,400-point k-mesh for the non-self-consistent bands) on 4 vCPUs (Intel Xeon).", "Together these used 75 vCPU-minutes."]}}